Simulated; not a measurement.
{"formula": "Gd3AlO", "space_group": "Pm-3m", "property": "orbital make-up of the electronic states", "method": {"name": "r²SCAN, with Löwdin's projections of the states", "program": "our DFT code", "known_error": "In our tests on 61 crystals, our DFT code and VASP agreed within 0.05 eV on a centre and 1 point on a share nine times in ten, but another choice of orbitals often changes a share by 10 to 60% of itself, and typically moves a centre by 0.1 eV, or by 0.3 for an early metal's d and 0.7 for a metal's p."}, "notes": ["Our DFT code projects the states on free atoms' orbitals, made orthogonal by Löwdin's method, and our own script averages over energy, so counts and shares are approximate.", "A shell's centre is the mean energy of the middle 80% of its filled states, over all its element's atoms, and its marks are the means around their 10% and 90% points. Its count includes its share of the bonds, so a formally empty shell has one too.", "What a shell has below the lowest energy that is counted, as in the 2s bands of N, O and F, is left out, so its count can be short.", "r²SCAN puts Gd's filled 4f states about 3 eV too high, and its empty ones too low.", "Energies are from the Fermi level, and states are counted down to −12 eV. A shell may have gaps between its marks, so its centre is a mean and needn't be a level. Weight in a distant band can pull a mark far out, and the centre too.", "Densities of states are of both spins, and are converged to about 5%, except beside narrow peaks and in dips. Those at the Fermi level are averaged over about 0.1 eV, so beside a steep edge they take in its tail.", "The rest of the states lies in shells that aren't named, such as most elements' outer s, or in no orbital, as between the atoms. Most metals' empty p shells aren't projected on, so their neighbours' counts and shares take in part of that weight.", "The d shell of Gd is wide enough to take in part of the neighbours' states, so its weight in the filled states and at the Fermi level can be too high.", "These states are calculated without spin–orbit coupling, which would split Gd 4f.", "The remaining notes are on the crystal's structure and ground state.", "r²SCAN can choose the wrong magnetic order in a metal."], "caution": "The crystal's structure or ground state is in some doubt; see the notes after the results.", "values": {"filled_shells": {"Gd 5d": {"electrons_per_atom": 2.1, "centre_eV": -2.15, "lower_mark_eV": -6.2, "upper_mark_eV": -0.4}, "Gd 4f": {"electrons_per_atom": 7.0, "centre_eV": -5.62, "lower_mark_eV": -5.8, "upper_mark_eV": -5.4}, "Al 3p": {"electrons_per_atom": 2.3, "centre_eV": -1.81, "lower_mark_eV": -2.9, "upper_mark_eV": -1.0}, "O 2p": {"electrons_per_atom": 4.8, "centre_eV": -6.33, "lower_mark_eV": -7.2, "upper_mark_eV": -5.0}}, "states_at_the_fermi_level_per_eV_per_atom": 0.36, "mean_states_per_eV_per_atom_in_ranges_from_the_fermi_level": {"−1.5 to 0 eV": 0.55, "−0.3 to 0 eV": 0.32, "0 to 0.3 eV": 0.53, "0 to 1.5 eV": 1.91}, "shares_at_the_fermi_level_percent": {"Gd 5d": 77, "Gd 4f": 7, "Al 3p": 5, "O 2p": 3, "the rest": 8}, "states_at_the_fermi_level_per_eV_per_atom_of_its_element": {"Gd 5d": 0.47, "Gd 4f": 0.045, "Al 3p": 0.09, "O 2p": 0.049}}, "structure": {"cell": {"a": 4.781}, "sites": [["Gd", "3c", 0, 0.5, 0.5], ["Al", "1a", 0, 0, 0], ["O", "1b", 0.5, 0.5, 0.5]], "relaxed_in": "r²SCAN", "starting_structure": "a calculated one, made by putting other elements into a structure from the Materials Project or the Crystallography Open Database and relaxing it with the learned potential PET-OMat"}, "ground_state": {"method": "r²SCAN", "program": "our DFT code", "energy_above_hull_meV_per_atom": 20, "magnetic_order": "antiferromagnetic"}, "notes_on_the_results": {"notes": ["Within 1.5 eV of the Fermi level the density of states, per eV and atom and averaged over about 0.1 eV, is highest (9.14) at the upper end of that range. Within 1.5 eV of the Fermi level it is lowest (0.30) at −0.10 eV.", "The remaining notes are on the crystal's structure and ground state.", "In its magnetic order, a distortion strains the crystal by up to 0.9%, which is averaged out in the structure that is given."]}, "run_times": {"this_property": ["Our DFT code, r²SCAN single point with density of states (10 atoms, 7×7×7 k-mesh, 12×12×12 k-mesh for the density of states, spin-polarised): 36 s on 16 vCPUs (AMD EPYC)."]}}